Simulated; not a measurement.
{"film": "Mo", "face": "Mo(321)", "precursor": "MoO2(acac)2", "co_reactants": ["O3", "H2"], "abbreviations": {"Hacac": "acetylacetone (enol), C5H8O2", "acac": "acetylacetonate, C5H7O2"}, "about": "A calculated cycle of thermal atomic layer deposition (ALD), in growth on one face of the film itself, so it says nothing of nucleation on another material. Its values are calculated, and use a measurement only where they say so. The precursor and the process may never have been tried, and volatility wasn't calculated. * marks an adsorbed species, (g) a gas and (s) a solid. Formulas show which atoms are joined, and no multiple bonds.", "caveat": "In rev-vdW-DF2's tests of this slab with Cl, CO and an adatom, a finer k-mesh than the energies' moved an energy of adsorption by up to 0.02 eV (0.9%), a wider cell (where the site was the same) by 0.010 eV (0.5%), and more held layers by 0.007 eV (0.4%), where the percentages are of those energies' mean size.", "series": ["Thermal ALD on Mo(321) with O3 and then H2, in which the metal's precursor changes", "Thermal ALD on Mo(321) from MoO2(acac)2, in which the co-reactant changes", "Thermal ALD from MoO2(acac)2 and O3 and then H2, in which the film or its face changes"], "conditions": "MoO2(acac)2 at 10 Pa for 2 s, then O3 at 100 Pa for 10 s, then H2 at 100 Pa for 10 s, each followed by 5 s in vacuum.", "method": {"slab": "The slab was cut from the crystal at rev-vdW-DF2's lattice (a = 3.149 Å), and is 8.2 Å thick, with its lowest 45% of atoms held. It has narrow (110) terraces, between close-packed steps.", "dft": "Plane-wave PAW DFT in our DFT code. Each adsorbed fragment and each step was calculated alone on a slab about 11 to 14 Å wide. Learned potentials proposed poses and paths, and rev-vdW-DF2 gave the structures and the adsorbates' harmonic vibrations. r²SCAN+rVV10, optB88-vdW and RPBE are single points on those. optB88-vdW is close kin to rev-vdW-DF2, so their agreement shows little. RPBE has no dispersion, and can leave a molecule unbound on those structures, which acts as a false barrier to its landing, so its kinetics means little for bulky precursors.", "network": "The steps were listed by rule: the loss of each ligand, the scissions of small fragments, chosen transfers of H and of ligands, and the ways to volatile products. A step outside that list may be faster. A metal complex or silane that any of our cycles doses is taken only in the pose in which it lands, even where a step makes it on the face. Some have a form that is lower by 0.2 to about 2 eV, so such a step can be far too slow. A larger ligand breaks down only by the one or two routes that a rough search with the learned potential PET-MAD found easiest, and takes H in one order. That choice matters: for one Ru precursor, adding other cycles' carbon fragments cut the growth 7 to 600 times, and the precursor's own deposition thousands of times.", "rates": "Harmonic transition-state theory, on the adsorbates' own modes less a saddle's lowest, with those under 50 cm⁻¹ raised to that, and ideal gases with their full entropy. There's no tunnelling, and equivalent paths count once. Diffusion and a molecule's landing in its adsorbed state are assumed to have no barrier. An atom joins or leaves a solid, with no barrier, as a bare adatom. On a flat face a lone one usually lies well above the solid, so the last ligand may leave more easily at a real step or island. A metal atom can also do so with one of the face's O, as at a kink, and in a further run with one halogen. Either can give etching, which may or may not be real. Where DFT's layers of a compound film's own elements, or of Al or Zn, gather into islands, atoms also pass straight between those and the solids, which can speed etching as well as growth, though a step's values are a lone adatom's. Other atoms first have to leave theirs.", "simulation": "Our own mean-field rate equations, with 15 sites a nm² and nothing fitted to measurements, ran from the clean face for up to 100 cycles. Residues can go on building up for thousands, so even a growth that isn't marked as still changing may later fall, or stop. By-products never return, one with a metal, Si or B but no C or H leaves no faster than its vapour pressure in that functional allows (where it isn't also a reactant, and the calculated solids and 100 Pa of O2 can make it up; RPBE's is often many powers of ten above the others', and can give false etching), and the face keeps its structure. In a cycle, residues stay on top and block the face, and a solid that their chemical potentials favour is only noted. The precursor was also run by itself, on the steps that all its cycles on this face share, and once more with its metal's carbides, nitrides, oxides and phosphides free to grow and one atomic layer of the film within reach. Any carbon of its own can also become graphite, with no barrier, in a third such run, and in no other. In those three its own O, and its N except on a nitride, are crowded as its other fragments are. No other solid has a surface of its own, so the model can miss the growth of an oxide that ends a real window. The cycles ended sooner only where they repeated exactly, or were very slow to integrate. Any others are marked as still changing if their deposit varied by over 5% plus 0.005 atoms a nm² in the last 30, unless they swing. A swing's mean can depend on the time steps. Bare foreign adatoms that are under 1e-20 a site name no solid, unless the face also holds islands of them, or bare carbon chains.", "crowding": "A fragment's binding weakens as in DFT's layers of it, or of one with the same two or more atoms other than H, and steeply beyond the densest, which a small cell can make too sharp for a large ligand. Any other, and NH3, is raised by the layer's spreading pressure times its van der Waals footprint, and if it's volatile by at most its binding. Any attraction in DFT's layers is left out, unless single atoms gather into islands. A gas with a calculated vapour pressure counts as volatile above 1e-4 Pa, a sharp switch that can itself start or stop the growth. Only this cycle's own layers lend their curves, so another cycle on this face may crowd the same fragment differently. A molecule that may lie on top of the layer takes almost no room, so one that evaporates slowly can pile up past a layer. A metal complex's saddle is raised as its reactants are, and any other by the mean of its two sides. There are no hydrogen bonds between unlike species, so NH3 and H2O are hindered too much. In 5678 of our rev-vdW-DF2 calculations of a fragment or a saddle in a layer of another, made after this rule was chosen, the mean rise was 0.52 eV, and 0.80 eV by this rule, whose mean error was 0.50 eV (77% of the rises' mean size). 40% of those layers were of O, CO, Cl or F, and 75% on pure metals. A full layer can jam, since a step's products need their whole size in it, which can give a false lack of growth. Growth can be very sensitive to those sizes: making one residue 7% smaller cut one cycle's a hundredfold, and giving fragments that differ only in H their own sizes, in place of one, moved some onsets by over 200 K, in several functionals alike. The model also assumes that H crowds only H, that bare metal atoms crowd only each other, that a co-reactant's own O, N, halogen, Si, B, Al or Zn species crowd only each other (but for O beside a halide or oxide precursor), and that all the rest crowd each other. In DFT's layers those groups do crowd each other. The assumption stands in for a real layer's defects and for reactions on top of it, so the groups' amounts can add up to more than a real face holds. One further run has a single group. Where a layer was calculated in two cells, and its lone fragment binds more strongly in the wider one than in the narrower, that gain is left out, as is any smaller repulsion."}, "checks_against_measurements": ["This model missed our pass mark against published processes (70% of each outcome right, and temperatures within 50 K, better than guessing their median and 75% in order). So did an earlier version, whose cases guided its changes. It ran at its own doses, on flat faces, and is fitted to no case, but wasn't built blind to any. Growth counted, self-limited or not, at any temperature that the paper tried, unless one foreign solid stayed favoured. The figures are rev-vdW-DF2's. Its new cases are too few for a pass. Of 6 processes that grew the metal, it grew it in 3, but all of those are just old cases with one more dose. In 6 that grew an oxide or a nitride, it grew no metal, but nothing else either. For 7 precursors, its temperatures of decomposition were a mean 219 K from the published ones (42% of the absolute temperature; +162 K with its sign), or 120 K (23%; +40 K) if their carbon can become graphite, against 85 K for guessing their median. Many of the published ones are only upper bounds, and one is disputed. On the old cases, which are no test of the changes, it grew the metal in 19 of the 24 that did (RPBE in 4, and rev-vdW-DF2 in 2 if every adsorbate crowds every other), and wrongly in 3 of the 11 that didn't. It was off by 78 K (16%; +58 K) in 18 lowest reported temperatures of growth, against 47 K for guessing, and by 267 K (50%; +255 K) in 8 of decomposition, or 126 K (24%; +37 K) with graphite, against 86 K. Temperatures outside 50 to 650 °C count as those ends, and without graphite 9 of the 15 precursors didn't decompose below 650 °C. Most of the processes that grew the metal burn the ligands of Ru, Rh or Ir, and none confirms the model's growth from a chloride, or of a silicide or an aluminide.", "Against the tabulated enthalpies of 26 whole reactions of 12 precursors (halides, carbonyls and RuO₄), for each molecule of precursor, the mean absolute error was 1.57 eV (47% of the mean size) in rev-vdW-DF2, 1.59 (47%) in r²SCAN+rVV10, 1.94 (57%) in optB88-vdW and 1.76 (52%) in RPBE. Every one was too far uphill in every method, so the methods' spread doesn't show this error. VASP repeated three of them in all but RPBE, and was a further 0.05 to 0.36 eV uphill (2% to 13% of the error). In rev-vdW-DF2, 93 differences between them of over 0.3 eV (5.1 on average) were 15% off, and 95% had the right sign. So rev-vdW-DF2 missed our pass mark (0.5 eV and 15%). For 3 that burn two precursors' ligands, the mean absolute error was 5.53 eV (8.9% of the mean size) in rev-vdW-DF2, 4.46 (7.1%) in r²SCAN+rVV10, 5.67 (9.1%) in optB88-vdW and 4.88 (7.8%) in RPBE. So rev-vdW-DF2 missed our pass mark (the same).", "Against 15 barriers of small molecules on Ru, Rh, Ir and NiAl, derived from measurements (three are those of functionals that match molecular beams, one of them RPBE), the mean absolute error was 0.41 eV (46% of the mean size) in rev-vdW-DF2, 0.50 (55%) in r²SCAN+rVV10, 0.35 (39%) in optB88-vdW and 0.16 (18%) in RPBE. On average rev-vdW-DF2 put the 7 from the gas 0.56 eV (77%) too low, the 5 splittings on the surface 0.29 eV (31%) too low and the 3 recombinations 0.28 eV (22%) too high. In rev-vdW-DF2, 29 differences between them of over 0.2 eV (0.87 on average) were 58% off, and 86% had the right sign. So rev-vdW-DF2 missed our pass mark (0.2 eV and 25%, with differences under 50% off and 85% right in sign). RPBE met it. Trends between faces are barely tested. No measured case had a halogen, a precursor or a large ligand, or was on Mo or a silicide.", "Against 9 binding energies of H, O and small molecules on Ru, Rh and Ir, derived from measurements, the mean absolute error was 0.33 eV (29% of the mean size) in rev-vdW-DF2, 0.49 (43%) in r²SCAN+rVV10, 0.33 (29%) in optB88-vdW and 0.29 (25%) in RPBE. In rev-vdW-DF2, all of them were too strong. RPBE's error is mostly that of NH₃ and two alkanes, which it binds too weakly or not at all. In rev-vdW-DF2, 7 differences between them of over 0.2 eV (0.61 on average) were 25% off, and 100% had the right sign. So rev-vdW-DF2 missed our pass mark (0.2 eV and 25%, with differences under 50% off and 85% right in sign). Trends between faces are barely tested. No measured case had a halogen, a precursor or a large ligand, or was on Mo or a compound."], "this_network": {"fragments": 93, "steps": {"with a saddle": 172, "with no saddle on their lowest proposed path": 5, "with an estimated top": 5, "dropped, since a fragment of theirs falls apart by itself": 1}, "layers": 11}, "how_steps_are_given": "Each functional's list is the reaction energy and the barrier (electronic, in eV), and log10 of the rate constant per second at 200, 300 and 400 °C. All are for the bare face, and count from reactants that lie apart, so crowding changes them. A rate is the constant times each reactant's coverage, and a landing's is for one site at its dose's pressure. The bonds and the prefactor are rev-vdW-DF2's, and the prefactor goes with the electronic barrier at 300 °C. The lists of fastest steps rank only scissions, chosen transfers and desorption, and not additions or most other reverse steps, which may be faster.", "cycle": {"simulation": "rev-vdW-DF2's at 650 °C", "outcome": "self-limited growth", "its last cycle's balance for each Mo atom, to two figures, without traces but with side reactions, which an endless supply of gas can make huge": "MoO2(acac)2(g) + 2e+06 O3(g) → Mo(s) + 0.11 CO2(g) + 0.062 C2H2(g) + 9.8 CO(g) + 6.2 H2(g) + 3e+06 O2(g) + 0.8 H2O(g)", "route": "One closed route along that cycle's net flows, for one unit of Mo. Others run beside it, so its net reaction needn't be the balance. On balance this route takes up no H2.", "net": {"reaction": "MoO2(acac)2(g) + 4/3 O3(g) → Mo(s) + 10 CO(g) + 7 H2(g)", "electronic energy, and free energy at 200, 300 and 400 °C with each gas at 1 bar, in eV": {"rev-vdW-DF2": [5.79, -6.21, -8.3, -10.4], "r²SCAN+rVV10": [6.59, -5.41, -7.51, -9.6], "optB88-vdW": [5.33, -6.68, -8.77, -10.86], "RPBE": [3.5, -8.5, -10.59, -12.68]}, "agreement": "The functionals agree on the sign at 300 °C, where they differ by up to 3.08 eV, or 35% of its mean size.", "by_other_methods": {"about": "Enthalpy at 298 K, partly from measurement. The gases and the solid's free atoms are in each method, in Gaussians, with rev-vdW-DF2's vibrations. The atoms condense by their elements' measured enthalpies of sublimation (CRC Handbook, 2000), and a compound forms from its elements in rev-vdW-DF2. It has no spin–orbit coupling, whose lowering of a heavy atom would put deposition further downhill. No rate or simulation uses it. Against the tabulated enthalpies of 12 reductions of gaseous halides and oxides by H₂, the mean absolute error was 0.46 eV (20% of the mean size) in ωB97M-V, 0.55 (23%) in ωB97M(2) and 0.35 (15%) in CCSD(T). So ωB97M-V missed our pass mark (0.5 eV and 15%). On the 26 reactions by which the slabs' methods were checked, the mean absolute error was 0.72 eV (21% of the mean size) in ωB97M-V, 0.85 (25%) in ωB97M(2) and 0.32 (9.4%) in CCSD(T). On the 3 that burn ligands, the mean absolute error was 1.68 eV (2.7% of the mean size) in ωB97M-V, 1.68 (2.7%) in ωB97M(2) and 0.32 (2.1%) in CCSD(T) (on the 1 that gave a value). No scored case had Rh or Ir.", "enthalpy_at_25_°C_eV": {"CCSD(T)": -1.18, "ωB97M-V": -1.32, "ωB97M(2)": -0.6}}}, "doses": [{"dose": "MoO2(acac)2", "sum": "MoO2(acac)2(g) + 4 O* → Mo(s) + 10 CO(g) + 7 H2(g)", "steps": [{"step": "MoO2(acac)2(g) → MoO2(acac)2*", "rev-vdW-DF2": [-7.17, 0.0, 3.7, 3.6, 3.6], "r²SCAN+rVV10": [-8.0, 0.0, 3.7, 3.6, 3.6], "optB88-vdW": [-6.97, 0.0, 3.7, 3.6, 3.6], "RPBE": [-3.54, 0.0, 3.7, 3.6, 3.6]}, {"step": "MoO2(acac)2* → MoO2(acac)* + acac*", "note": "Its lowest proposed path had no saddle. Any further barrier is the height of a pose on that path over the lowest one.", "rev-vdW-DF2": [-1.91, 7.7, 8.7, 9.4], "r²SCAN+rVV10": [-2.15, 0.55, 6.6, 7.8, 8.7], "optB88-vdW": [-1.71, 0.23, 10.0, 10.6, 11.1], "RPBE": [-1.48, 0.0, 13.0, 13.1, 13.1], "log10_prefactor": 12.6}, {"step": "MoO2(acac)* → MoO(acac)* + O*", "rev-vdW-DF2": [-0.87, 0.28, 9.9, 10.5, 10.8], "r²SCAN+rVV10": [-0.92, 0.32, 9.6, 10.2, 10.6], "optB88-vdW": [-0.94, 0.25, 10.2, 10.7, 11.0], "RPBE": [-0.99, 0.11, 11.8, 12.0, 12.1], "bonds_at_the_saddle": "Mo–O 2.62 Å", "log10_prefactor": 13.0}, {"step": "MoO(acac)* → MoO* + acac*", "rev-vdW-DF2": [0.17, 0.67, 6.0, 7.3, 8.2], "r²SCAN+rVV10": [0.23, 0.77, 4.9, 6.4, 7.4], "optB88-vdW": [0.18, 0.54, 7.3, 8.4, 9.2], "RPBE": [-0.06, 0.21, 10.9, 11.4, 11.7], "bonds_at_the_saddle": "Mo–C 3.02 Å", "log10_prefactor": 13.2}, {"step": "acac* → CH3C(O)CHC(CH2)O* + H*", "times": "2", "rev-vdW-DF2": [-0.64, 0.38, 10.0, 10.5, 10.9], "r²SCAN+rVV10": [-0.77, 0.36, 10.1, 10.6, 11.0], "optB88-vdW": [-0.58, 0.42, 9.6, 10.2, 10.6], "RPBE": [-0.47, 0.53, 8.4, 9.2, 9.8], "bonds_at_the_saddle": "C–H 1.46 Å", "log10_prefactor": 13.8}, {"step": "CH3C(O)CHC(CH2)O* → CH2C(O)CHC(CH2)O* + H*", "times": "2", "rev-vdW-DF2": [-0.37, 0.55, 7.9, 8.8, 9.3], "r²SCAN+rVV10": [0.56, 7.8, 8.6, 9.2], "optB88-vdW": [-0.36, 0.6, 7.4, 8.3, 9.0], "RPBE": [-0.2, 0.75, 5.7, 6.9, 7.8], "bonds_at_the_saddle": "C–H 1.46 Å", "log10_prefactor": 13.6}, {"step": "CH2C(O)CHC(CH2)O* → CH2C(O)CHC(CH)O* + H*", "times": "2", "rev-vdW-DF2": [-0.73, 0.47, 9.5, 10.0, 10.5], "r²SCAN+rVV10": [-0.85, 0.46, 9.6, 10.2, 10.6], "optB88-vdW": [-0.66, 0.58, 8.3, 9.1, 9.6], "RPBE": [-0.54, 0.72, 6.8, 7.8, 8.6], "bonds_at_the_saddle": "C–H 1.56 Å", "log10_prefactor": 14.2}, {"step": "CH2C(O)CHC(CH)O* → CH2C(O)CHC(C)O* + H*", "times": "2", "rev-vdW-DF2": [-0.62, 0.3, 10.9, 11.4, 11.7], "r²SCAN+rVV10": [-0.69, 0.31, 10.8, 11.2, 11.5], "optB88-vdW": [-0.65, 0.33, 10.5, 11.0, 11.4], "RPBE": [-0.66, 0.32, 10.7, 11.2, 11.5], "bonds_at_the_saddle": "C–H 1.50 Å", "log10_prefactor": 14.0}, {"step": "CH2C(O)CHC(C)O* → CH2C(O)CC(C)O* + H*", "times": "2", "rev-vdW-DF2": [-0.05, 1.07, 3.6, 5.3, 6.5], "r²SCAN+rVV10": [-0.11, 1.12, 3.1, 4.9, 6.1], "optB88-vdW": [0.12, 1.28, 1.3, 3.4, 4.9], "RPBE": [0.12, 1.29, 1.2, 3.3, 4.8], "bonds_at_the_saddle": "C–H 1.61 Å", "log10_prefactor": 14.7}, {"step": "CH2C(O)CC(C)O* → CHC(O)CC(C)O* + H*", "times": "2", "rev-vdW-DF2": [-0.58, 0.39, 10.1, 10.7, 11.0], "r²SCAN+rVV10": [-0.66, 0.4, 10.0, 10.6, 11.0], "optB88-vdW": [-0.6, 0.44, 9.6, 10.2, 10.7], "RPBE": [-0.62, 0.4, 10.0, 10.5, 10.9], "bonds_at_the_saddle": "C–H 1.54 Å", "log10_prefactor": 14.1}, {"step": "CHC(O)CC(C)O* → CC(O)CC(C)O* + H*", "times": "2", "rev-vdW-DF2": [0.08, 0.91, 5.1, 6.5, 7.5], "r²SCAN+rVV10": [0.01, 0.92, 5.0, 6.4, 7.5], "optB88-vdW": [0.08, 1.01, 4.1, 5.7, 6.8], "RPBE": [0.03, 0.98, 4.4, 6.0, 7.1], "bonds_at_the_saddle": "C–H 1.64 Å", "log10_prefactor": 14.6}, {"step": "CC(O)CC(C)O* → CC(C)O* + CCO*", "times": "2", "rev-vdW-DF2": [-0.15, 1.2, 1.5, 3.7, 5.2], "r²SCAN+rVV10": [-0.18, 1.2, 1.6, 3.7, 5.2], "optB88-vdW": [-0.11, 1.28, 0.7, 2.9, 4.5], "RPBE": [-0.25, 1.19, 1.7, 3.8, 5.3], "bonds_at_the_saddle": "C–C 2.17 Å", "log10_prefactor": 14.2}, {"step": "CC(C)O* → CCO* + C*", "times": "2", "rev-vdW-DF2": [-0.25, 1.03, 3.2, 5.0, 6.3], "r²SCAN+rVV10": [-0.33, 1.06, 2.8, 4.7, 6.1], "optB88-vdW": [-0.31, 1.03, 3.2, 5.0, 6.3], "RPBE": [-0.34, 0.98, 3.7, 5.5, 6.7], "bonds_at_the_saddle": "C–C 2.15 Å", "log10_prefactor": 14.1}, {"step": "CCO* → CO* + C*", "times": "4", "rev-vdW-DF2": [0.04, 0.85, 4.3, 5.8, 6.9], "r²SCAN+rVV10": [0.06, 0.98, 2.9, 4.7, 6.0], "optB88-vdW": [0.04, 0.85, 4.3, 5.8, 6.9], "RPBE": [0.0, 0.85, 4.3, 5.9, 6.9], "bonds_at_the_saddle": "C–C 1.98 Å", "log10_prefactor": 13.3}, {"step": "MoO* → Mo(s) + O*, as at a kink, with no saddle by assumption", "reaction_energy_eV": {"rev-vdW-DF2": -0.34, "r²SCAN+rVV10": -0.37, "optB88-vdW": -0.3, "RPBE": -0.28}}, {"step": "C* + O* → CO*", "times": "6", "rev-vdW-DF2": [1.35, 1.9, -6.9, -3.4, -0.9], "r²SCAN+rVV10": [1.5, 2.06, -8.6, -4.8, -2.1], "optB88-vdW": [1.36, 1.9, -6.9, -3.4, -0.9], "RPBE": [1.21, 1.83, -6.2, -2.8, -0.4], "bonds_at_the_saddle": "C–O 1.81 Å", "log10_prefactor": 13.3}, {"step": "CO* → CO(g)", "times": "10", "rev-vdW-DF2": [2.23, 2.23, -7.3, -3.2, -0.4], "r²SCAN+rVV10": [2.42, 2.42, -9.3, -4.9, -1.8], "optB88-vdW": [2.12, 2.12, -6.1, -2.3, 0.4], "RPBE": [1.59, 1.59, -0.5, 2.4, 4.4], "log10_prefactor": 16.4}, {"step": "2 H* → H2*", "times": "7", "rev-vdW-DF2": [1.09, 1.13, 1.6, 3.8, 5.3], "r²SCAN+rVV10": [1.22, 1.23, 0.1, 2.6, 4.3], "optB88-vdW": [1.1, 1.15, 1.4, 3.6, 5.1], "RPBE": [1.1, 1.13, 1.5, 3.7, 5.2], "bonds_at_the_saddle": "H–H 1.11 Å", "log10_prefactor": 13.7}, {"step": "H2* → H2(g)", "times": "7", "rev-vdW-DF2": [0.44, 0.44, 10.3, 11.0, 11.5], "r²SCAN+rVV10": [0.57, 0.57, 8.9, 9.9, 10.5], "optB88-vdW": [0.41, 0.41, 10.6, 11.3, 11.8], "RPBE": [0.27, 0.27, 12.1, 12.5, 12.8], "log10_prefactor": 14.9}]}, {"dose": "O3", "sum": "4/3 O3(g) → 4 O*", "steps": [{"step": "O3(g) → 3 O*", "times": "4/3", "note": "No minimum was found for O3*, whose pieces stand for it.", "rev-vdW-DF2": [-14.05, 0.0, 5.1, 5.0, 5.0], "r²SCAN+rVV10": [-15.09, 0.0, 5.1, 5.0, 5.0], "optB88-vdW": [-14.18, 0.0, 5.1, 5.0, 5.0], "RPBE": [-12.84, 0.0, 5.1, 5.0, 5.0]}]}]}, "competing_reactions": {"fastest_steps_of_each_reactant_and_ligand": {"MoO2(acac)2*": [{"step": "MoO2(acac)2* → MoO(acac)2* + O*", "rev-vdW-DF2": [-1.41, 0.14, 10.9, 11.1, 11.3], "r²SCAN+rVV10": [-1.65, 0.14, 10.8, 11.1, 11.3], "optB88-vdW": [-1.26, 0.15, 10.8, 11.0, 11.2], "RPBE": [-0.81, 0.15, 10.7, 11.0, 11.2], "bonds_at_the_saddle": "Mo–O 3.33 Å", "log10_prefactor": 12.3}, {"step": "MoO2(acac)2* → MoO2(acac)* + acac*", "values": "as above"}, {"step": "MoO2(acac)2* → MoO2(CH3C(O)CHC(CH2)O)(acac)* + H*", "rev-vdW-DF2": [-1.48, 0.59, 7.7, 8.6, 9.3], "r²SCAN+rVV10": [-1.71, 0.5, 8.6, 9.4, 9.9], "optB88-vdW": [-1.28, 0.62, 7.3, 8.3, 9.1], "RPBE": [-0.7, 0.42, 9.5, 10.1, 10.6], "bonds_at_the_saddle": "C–H 1.40 Å", "log10_prefactor": 13.8}, {"step": "MoO2(acac)2* → MoO2(acac)2(g)", "rev-vdW-DF2": [7.17, 7.17, -55.4, -41.9, -32.5], "r²SCAN+rVV10": [8.0, 8.0, -64.3, -49.3, -38.8], "optB88-vdW": [6.97, 6.97, -53.3, -40.2, -31.0], "RPBE": [3.54, 3.54, -16.8, -10.0, -5.3], "log10_prefactor": 21.1}], "H2*": [{"step": "H2* → 2 H*", "rev-vdW-DF2": [-1.09, 0.04, 13.0, 13.1, 13.1], "r²SCAN+rVV10": [-1.22, 0.01, 13.0, 13.1, 13.1], "optB88-vdW": [-1.1, 0.05, 13.0, 13.1, 13.1], "RPBE": [-1.1, 0.03, 13.0, 13.1, 13.1], "bonds_at_the_saddle": "H–H 1.11 Å", "log10_prefactor": 13.4}, {"step": "H2* → H2(g)", "values": "as above"}, {"step": "H2* + O* → OH* + H*", "rev-vdW-DF2": [-0.31, 0.92, 3.4, 5.0, 6.2], "r²SCAN+rVV10": [-0.37, 0.96, 3.0, 4.7, 5.9], "optB88-vdW": [-0.32, 0.94, 3.2, 4.9, 6.1], "RPBE": [-0.44, 0.8, 4.7, 6.1, 7.1], "bonds_at_the_saddle": "H–H 1.08 Å, H–O 1.27 Å", "log10_prefactor": 13.1}], "acac*": [{"step": "acac* → CH3C(O)CHC(CH2)O* + H*", "values": "as above"}, {"step": "acac* + O* → CH3C(O)CHC(CH2)O* + OH*", "rev-vdW-DF2": [0.14, 1.26, 0.3, 2.5, 4.1], "r²SCAN+rVV10": [0.08, 1.33, -0.5, 1.9, 3.6], "optB88-vdW": [0.2, 1.14, 1.6, 3.6, 5.0], "RPBE": [0.19, 1.04, 2.6, 4.4, 5.7], "bonds_at_the_saddle": "C–H 1.46 Å, H–O 1.19 Å", "log10_prefactor": 13.6}]}, "the_precursor_alone": {"about": "One dose and purge of the precursor on the clean face at 400 °C, in rev-vdW-DF2's simulation.", "gases_given_off_less_taken_up_per_nm2": {"H2(g)": 15, "CO(g)": 12, "MoO2(acac)2(g)": -2.1}, "left_on_each_nm2": {"C*": 5.3, "C2*": 1.9, "O*": 0.85}, "one_of_its_routes": "MoO2(acac)2(g) → Mo(s) + 6 CO(g) + 7 H2(g) + 4 C*", "steps": [{"step": "MoO2(acac)2(g) → MoO2(acac)2*", "values": "as above"}, {"step": "MoO2(acac)2* → MoO2(acac)* + acac*", "values": "as above"}, {"step": "MoO2(acac)* → MoO(acac)* + O*", "values": "as above"}, {"step": "MoO(acac)* → MoO* + acac*", "values": "as above"}, {"step": "acac* → CH3C(O)CHC(CH2)O* + H*", "times": "2", "values": "as above"}, {"step": "CH3C(O)CHC(CH2)O* → CH2C(O)CHC(CH2)O* + H*", "times": "2", "values": "as above"}, {"step": "CH2C(O)CHC(CH2)O* → CH2C(O)CHC(CH)O* + H*", "times": "2", "values": "as above"}, {"step": "CH2C(O)CHC(CH)O* → CH2C(O)CHC(C)O* + H*", "times": "2", "values": "as above"}, {"step": "CH2C(O)CHC(C)O* → CH2C(O)CC(C)O* + H*", "times": "2", "values": "as above"}, {"step": "CH2C(O)CC(C)O* → CHC(O)CC(C)O* + H*", "times": "2", "values": "as above"}, {"step": "CHC(O)CC(C)O* → CC(O)CC(C)O* + H*", "times": "2", "values": "as above"}, {"step": "CC(O)CC(C)O* → CC(C)O* + CCO*", "times": "2", "values": "as above"}, {"step": "CC(C)O* → CCO* + C*", "times": "2", "values": "as above"}, {"step": "CCO* → CO* + C*", "times": "4", "values": "as above"}, {"step": "MoO* → Mo(s) + O*, as at a kink, with no saddle by assumption", "values": "as above"}, {"step": "C* + O* → CO*", "times": "2", "values": "as above"}, {"step": "CO* → CO(g)", "times": "6", "values": "as above"}, {"step": "2 H* → H2*", "times": "7", "values": "as above"}, {"step": "H2* → H2(g)", "times": "7", "values": "as above"}]}, "by_thermodynamics": {"about": "Each reactant's most favourable overall reaction by itself or with the film, whatever its rate, among the calculated solids and this network's gases, by rev-vdW-DF2's free energy at 300 °C.", "MoO2(acac)2": {"reaction": "22 Mo(s) + MoO2(acac)2(g) → 10 Mo2C(s) + 3 MoO2(s) + 7 H2(g)", "electronic energy, and free energy at 200, 300 and 400 °C with each gas at 1 bar, in eV": {"rev-vdW-DF2": [-9.83, -14.19, -14.71, -15.26], "r²SCAN+rVV10": [-9.15, -13.51, -14.02, -14.58], "optB88-vdW": [-9.86, -14.22, -14.74, -15.29], "RPBE": [-4.79, -9.15, -9.66, -10.22]}, "agreement": "The functionals agree on the sign at 300 °C, where they differ by up to 5.08 eV, or 38% of its mean size."}, "O3": {"reaction": "3/2 Mo(s) + O3(g) → 3/2 MoO2(s)", "electronic energy, and free energy at 200, 300 and 400 °C with each gas at 1 bar, in eV": {"rev-vdW-DF2": [-10.72, -9.65, -9.43, -9.23], "r²SCAN+rVV10": [-11.53, -10.45, -10.24, -10.03], "optB88-vdW": [-11.21, -10.13, -9.92, -9.71], "RPBE": [-9.26, -8.18, -7.97, -7.76]}, "agreement": "The functionals agree on the sign at 300 °C, where they differ by up to 2.27 eV, or 24% of its mean size."}, "H2": "none"}, "decomposition_in_the_gas": {"method": "Single points in Gaussian bases in our DFT code, on PBE0-D3(BJ) structures, for the single steps that a search with the learned potential OrbMol-v2 found likeliest. Saddles have transition-state theory's rates, and bonds that break without one a ceiling, from rejoining at every collision. The rates are for 10 Pa of the vapour in 100 Pa of N2, and are forward ones alone, so less is lost where the products rejoin. Surfaces, chains and routes of several steps aren't counted, and can be far faster. Against 5 measured rates of silanes' and aluminium alkyls' eliminations at high pressure, the rates were off by a mean factor of 18.1 in ωB97M-V, 19.8 in PBE0-D3(BJ) and 86.0 in r²SCAN-D4. As free-energy barriers, in ωB97M-V, 8 differences between them of over 0.2 eV (0.68 on average) were 29% off, and 100% had the right sign. So ωB97M-V missed our pass mark (tenfold, with differences under 50% off and 85% right in sign). No transition metal's rate was checked, nor the slowing at low pressure. These rates aren't in the simulation.", "MoO2(acac)2": {"fastest_at_400_°C": "MoO2(acac)2 → MoO2(CH3C(O)CHC(CH2)O) + Hacac", "log10 of the calculated channels' forward rate per second at 200, 300 and 400 °C": {"ωB97M-V": [-7.6, -4.1, -1.4], "PBE0-D3(BJ)": [-6.2, -2.9, -0.6], "r²SCAN-D4": [-5.9, -2.7, -0.4], "ωB97M(2)": [-8.1, -4.5, -2.0], "CCSD(T)": [-8.0, -4.4, -1.9]}}, "O3": {"fastest_at_400_°C": "O3 → O2 + O", "log10 of a ceiling on the calculated channels' forward rate per second at 200, 300 and 400 °C": {"ωB97M-V": [0.5, 1.8, 2.7], "PBE0-D3(BJ)": [0.5, 1.8, 2.7], "r²SCAN-D4": [-1.4, 0.2, 1.4], "ωB97M(2)": [0.3, 1.6, 2.5], "CCSD(T)": [-1.6, 0.1, 1.3]}}, "H2": {"fastest_at_400_°C": "H2 → 2 H", "log10 of a ceiling on the calculated channels' forward rate per second at 200, 300 and 400 °C": {"ωB97M-V": [-39.8, -31.6, -25.8], "PBE0-D3(BJ)": [-38.0, -30.1, -24.5], "r²SCAN-D4": [-39.4, -31.3, -25.6], "ωB97M(2)": [-39.8, -31.6, -25.8], "CCSD(T)": [-40.2, -31.9, -26.1]}}}}, "simulated_growth": {"about": "Simulated every 25 °C. Growth is the metal's atoms a nm² in the last cycle, and counts from 0.15. It's unlimited, as in chemical vapour deposition, if it's over 30 or if a dose of the precursor by itself still deposits over a quarter as much after 200 to 1,900 s of it, on the shared steps, which lack any traps or routes that this cycle's add. That deposit may then still be changing, by tenfold or more. What one reactant deposits otherwise is named at about that share, and etching is a net loss of the metal. Such rates assume an endless supply of gas. Self-limited growth needn't be saturated, since the cycle may clear the residues that stop a reactant by itself. A window is where growth is self-limited, the metal's share of the deposit is within 9 at.% of the film's, the precursor doesn't go on depositing with its residues, and no foreign solid is named. One is named only if it's favoured at the end of every dose (in unlimited growth, of the precursor's), among the elements and the incomplete set of compounds, nearly all binary, that were calculated. The face also has to hold over one atom a nm² of each of its foreign elements, even if only in whole ligands, so a solid may be favoured within a window too. Of several, the one that gains most for each of its atoms is named, though another may be more stable. Wherever growth passed those tests as self-limited, up to five cycles were also run with the precursor's dose 100 times as long, and likewise with that of any co-reactant with Al or Zn. The precursor's part of a deposit is its metal, and that co-reactant's is all the rest. Unless that part was then under 4.5 atoms a nm², or under 7.5 times the usual growth, whole runs followed with the dose 10 and 100 times as long, and one that swings gives its mean. A rise from one length to the next is steep if each usual dose's length adds over 0.15 atoms a nm², and over a quarter of the usual growth. Growth doesn't count as self-limited where that part passes 45 atoms a nm² (80 for the precursor on a metal, with a co-reactant of Si or B, or with one of Al or Zn where the precursor alone deposits under 0.15) with or after a steep rise, even if it then levels off. Where the hundredfold dose gave under 45, but over 13.5 and over 22.5 times the usual growth, a dose 1,000 times as long was run too, which counts only if its own rise is steep. All those runs start from the clean face, which a longer dose can poison sooner, so a rise can be missed. The amounts are given up to 400 °C, and not for the further runs. All four functionals put every checked deposition from a halide, a carbonyl or RuO4 too far uphill, by about half of its enthalpy's mean size, so a lack of growth, or etching, may be false even where they agree.", "doubt": "In the model all sites are alike, and each fragment and top has the best place that was found, so on this face every site can act as the step's edge, and the terraces have no paths of their own. As the precursor lands, a ligand already lets go of much of its hold on the metal, so its binding includes that, and its first barriers aren't those of the whole molecule. Whether a search finds such a form is partly chance, and can make similar precursors' binding differ by over 2 eV. The precursor's carbon has no sink in the model's main runs, so any that stays shuts the face, and limits the growth by assumption. A lack of deposition by the precursor alone, or a window's upper end, is therefore no sign that it's stable. In the other limit, if its carbon can also become graphite with no barrier, which may be too easy, the precursor alone first goes on depositing at 500 °C in rev-vdW-DF2. Only bare C atoms and chains become graphite, so any other fragments can jam the face, and delay that by over 100 K. Near or below the simulated amounts of C* and O*, DFT's layers rebuild the face or react, so their saturation is unsure, and a real face may go on reacting.", "rev-vdW-DF2": {"outcomes": {"50 to 575 °C": "no growth of Mo, with solid MoO2 favoured", "600 to 625 °C": "no growth of Mo", "650 °C": "self-limited growth"}, "°C": [100, 150, 200, 250, 300, 350, 400], "Mo in a cycle": [0, 0, 0, 0, 0, 0, 0], "Mo from the precursor alone, with no sink for its carbon": [0, 0, 0, 0, 0.022, 0, 0], "Mo from the precursor alone, if its residues can form solids, and its carbon graphite, with no barrier": [0, 0, 0, 0, 0, 0, 0], "C left in broken ligands by its first dose": [9.3, 8.4, 9.2], "at_400_°C_where_the_cycles_give_no_growth": {"left_on_each_nm2": {"O*": 19}}}, "r²SCAN+rVV10": {"outcomes": {"50 to 625 °C": "no growth of Mo, with solid MoO2 favoured", "650 °C": "self-limited growth"}, "°C": [100, 150, 200, 250, 300, 350, 400], "Mo in a cycle": [0, 0, 0, 0, 0, 0, 0], "Mo from the precursor alone, with no sink for its carbon": [0, 0, 0, 0, 0, 0.015, 0], "Mo from the precursor alone, if its residues can form solids, and its carbon graphite, with no barrier": [0, 0.0065, 0.0052, 0, 0, 0, 0], "C left in broken ligands by its first dose": [10, 8.7], "at_400_°C_where_the_cycles_give_no_growth": {"left_on_each_nm2": {"O*": 19}}}, "optB88-vdW": {"outcomes": {"50 to 650 °C": "no growth of Mo, with solid MoO2 favoured"}, "°C": [100, 150, 200, 250, 300, 350, 400], "Mo in a cycle": [0, 0, 0, 0, 0, 0, 0], "Mo from the precursor alone, with no sink for its carbon": [0, 0, 0, 0, 0.019, 0, 0], "Mo from the precursor alone, if its residues can form solids, and its carbon graphite, with no barrier": [0, 0, 0, 0, 0, 0, 0], "C left in broken ligands by its first dose": [8.2, 8.5], "at_400_°C_where_the_cycles_give_no_growth": {"left_on_each_nm2": {"O*": 21}}}, "RPBE": {"outcomes": {"50 to 400 °C": "no growth of Mo, with solid Mo4O11 favoured", "425 to 650 °C": "etching"}, "°C": [100, 150, 200, 250, 300, 350, 400], "Mo in a cycle": [0, 0, 0, 0, 0, 0, -0.013], "Mo from the precursor alone, with no sink for its carbon": [0, 0, 0, 0, 0, 0.016, 0], "Mo from the precursor alone, if its residues can form solids, and its carbon graphite, with no barrier": [0, 0, -0.0098, 0, 0, 0, 0.12], "C left in broken ligands by its first dose": [8.9, 10, 9.9, 9.8, 7.7, 6.8, 6.1], "at_400_°C_where_the_cycles_give_no_growth": {"left_on_each_nm2": {"O*": 16}}}, "rev-vdW-DF2, if every adsorbate crowds every other": {"50 to 75 °C": "no growth of Mo, with solid MoO2 favoured", "100 to 125 °C": "no growth of Mo, with solid C favoured", "150 to 175 °C": "no growth of Mo, with solid MoO2 favoured", "200 to 275 °C": "no growth of Mo, with solid C favoured", "300 to 650 °C": "no growth of Mo, with solid MoO2 favoured"}}, "one_simulated_cycle": {"about": "Cycle 3 of rev-vdW-DF2's simulation at 650 °C, on each nm². Only the largest amounts are given.", "doses": [{"dose": "MoO2(acac)2", "gases_given_off_less_taken_up": {"CO(g)": 51, "H2(g)": 44, "MoO2(acac)2(g)": -6.3}, "left_after_its_purge": {"C2*": 4.2, "C*": 3.5, "Mo*": 0.073}}, {"dose": "O3", "gases_given_off_less_taken_up": {"O2(g)": 19000000, "O3(g)": -12000000, "CO(g)": 8.1, "CO2(g)": 0.72}, "left_after_its_purge": {"O*": 20, "CC(O)CC(C)O*": 0.58, "Mo*": 0.073}}, {"dose": "H2", "gases_given_off_less_taken_up": {"H2(g)": -5.4, "H2O(g)": 5.0, "CO(g)": 2.1, "C2H2(g)": 0.39, "MoO3(g)": 0.0075}, "left_after_its_purge": {"O*": 13, "Mo*": 0.073, "MoO2*": 0.065}}]}, "simulated_window_up_to_400_°C": {"rev-vdW-DF2": "none", "r²SCAN+rVV10": "none", "optB88-vdW": "none", "RPBE": "none", "agreement": "No functional has one.", "rev-vdW-DF2, if every adsorbate crowds every other": "none", "solids_within_a_cycle": "At 650 °C rev-vdW-DF2 favours solid C after MoO2(acac)2, by 0.53 eV an atom; and MoO2 after O3, by 1.49 eV an atom. The model keeps such atoms on top, for another dose to remove, so a real film may be less pure, or that solid."}}